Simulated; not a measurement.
{"formula": "BaSr3Ir2", "space_group": "C2/m", "property": "electric field gradients and quadrupole couplings", "method": {"name": "r²SCAN+rVV10", "program": "dft", "known_error": "These runs use the DFT code's usual PAW data, as the ground state did."}, "notes": ["The gradients are for atoms at rest. Vzz is the tensor's principal value of largest size. A coupling is the size of eQVzz/h, for the isotope's tabulated quadrupole moment Q (Stone, IAEA, INDC(NDS)-0833, 2021). A site's number counts its element's sites in the structure's order.", "Spin–orbit coupling is left out, which can move the gradients at and beside Ir. In our tests it moved some heavy elements' by next to nothing, and Bi's in Bi₂Se₃ by over half.", "The gradients are those of the magnetic state, whose order, uneven filling of the orbitals or slight distortion can give a site a gradient or an asymmetry that the structure's symmetry forbids. Where it makes a site's atoms differ, the largest is given. An NQR line leaves out the hyperfine field of that order, which would split it."], "caution": "Some of these results are doubtful; see the notes after them.", "values": {"sites": {"Ba": {"Vzz_1e21_V_per_m2": -8.91, "asymmetry": 0.22, "isotope": "137Ba", "quadrupole_coupling_size_MHz": 50.8, "highest_NQR_line_MHz": 25.6}, "Sr1": {"Vzz_1e21_V_per_m2": -6.31, "asymmetry": 0.46, "isotope": "87Sr", "quadrupole_coupling_size_MHz": 46.6, "highest_NQR_line_MHz": 7.63}, "Sr2": {"Vzz_1e21_V_per_m2": -7.19, "asymmetry": 0.66, "isotope": "87Sr", "quadrupole_coupling_size_MHz": 53.0, "highest_NQR_line_MHz": 8.52}, "Sr3": {"Vzz_1e21_V_per_m2": -7.36, "asymmetry": 0.67, "isotope": "87Sr", "quadrupole_coupling_size_MHz": 54.3, "highest_NQR_line_MHz": 8.71}, "Ir1": {"Vzz_1e21_V_per_m2": -8.18, "asymmetry": 0.96, "Vzz_axis": "at 70° to its shortest bond (to Ir)", "isotope": "191Ir", "quadrupole_coupling_size_MHz": 161, "highest_NQR_line_MHz": 92.2}, "Ir2": {"Vzz_1e21_V_per_m2": -7.69, "asymmetry": 0.77, "Vzz_axis": "at 70° to its shortest bond (to Ir)", "isotope": "191Ir", "quadrupole_coupling_size_MHz": 152, "highest_NQR_line_MHz": 83.0}}}, "structure": {"cell": {"a": 18.538, "b": 4.526, "c": 12.311, "beta": 117.14}, "sites": [["Ba", "4i", 0.1583, 0, 0.2392], ["Sr", "4i", 0.1665, 0, 0.7474], ["Sr", "4i", 0.4104, 0, 0.5546], ["Sr", "4i", 0.4109, 0, 0.0685], ["Ir", "4i", 0.2396, 0, 0.0242], ["Ir", "4i", 0.2402, 0, 0.5249]], "relaxed_in": "r²SCAN+rVV10", "starting_structure": "a calculated one from the Alexandria database"}, "ground_state": {"method": "r²SCAN+rVV10", "program": "dft", "energy_above_hull_meV_per_atom": 36, "magnetic_order": "ferrimagnetic", "kind_of_order_is_decided_in_this_method": false}, "notes_on_the_results": {"notes": ["The gradient at Ir1 and Ir2 is less sure than the known error says.", "At Ba, Sr1, Sr2 and Sr3, a coarser mesh of k-points may change the gradient by up to a quarter, or by 0.04 × 10²¹ V/m² where it is small.", "Where the asymmetry is near 1, Vzz's sign and axis say little.", "The remaining notes are on the crystal's structure and ground state.", "The magnetic order is undecided, since a rougher run with opposed spins, which are slight within the atomic spheres, ended near or below parallel spins and wasn't followed up. DFT often gives a metal weak moments that the real one lacks, so this one's may not be real."]}, "run_times": {"this_property": ["r²SCAN+rVV10 single point with electric field gradients (12 atoms, 432 k-points, spin-polarised): 2.9 min on 16 vCPUs (Intel Xeon).", "r²SCAN+rVV10 single point with electric field gradients on a coarser k-mesh as a check (12 atoms, 225 k-points, spin-polarised): 3.8 min on 16 vCPUs (Intel Xeon).", "Together these used 1.8 vCPU-hours."]}}